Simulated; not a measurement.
{"formula": "Cu3Mn3S8", "space_group": "R-3m", "property": "Bader charges", "method": {"name": "r²SCAN, with Bader's analysis of the density", "program": "our DFT code", "known_error": "In our tests on over 100 crystals, our DFT code's and VASP's mean charges of an element differed by 0.01 e in the median, and by about 0.3 e at most, in perchlorates, where our DFT code's match a calculation with all the electrons."}, "notes": ["Sites are numbered by element in the order of the structure's list, and are given only where an element's atoms differ by 0.05 e or more.", "A Bader charge is not an oxidation state: in a salt it's usually smaller, and in an alloy it also counts how the atoms share the space.", "Our own script averages the atoms' charges, and gives any maximum of the density on a bond between two like atoms of a non-metal or metalloid to those atoms.", "Electrons between the atoms, as in an electride, count as an atom's unless the density has a maximum there.", "The remaining notes are on the crystal's structure and ground state.", "Without a U, r²SCAN can turn an insulating sulfide or selenide with moments into a metal, as r²SCAN did GaV₄S₈ in our tests, though most such metals had no gap in HSE06 either.", "r²SCAN can give a metal moments that are too large, or that the real one lacks, and can choose the wrong order."], "values": {"mean_charges_e": {"Cu": 0.68, "Mn": 1.34, "S": -0.76}, "charges_of_unlike_sites_e": {"Cu1": 0.78, "Cu2": 0.63}, "mean_basin_volumes_Å3": {"Cu": 12.3, "Mn": 9.3, "S": 21.4}}, "structure": {"cell": {"a": 6.929, "c": 17.046}, "sites": [["Cu", "3a", 0, 0, 0], ["Cu", "6c", 0, 0, 0.3789], ["Mn", "9d", 0.5, 0, 0.5], ["S", "6c", 0, 0, 0.2442], ["S", "18h", 0.156, 0.844, 0.0879]], "relaxed_in": "r²SCAN", "starting_structure": "a calculated one from the Alexandria database"}, "ground_state": {"method": "r²SCAN", "program": "our DFT code", "energy_above_hull_meV_per_atom": 23, "magnetic_order": "ferrimagnetic"}, "run_times": {"this_property": ["Our DFT code, r²SCAN single point with Bader charges (14 atoms, 392 k-points, spin-polarised): 42 s on 16 vCPUs (AMD EPYC)."]}}